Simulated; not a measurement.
{"material": "amorphous SiO₂/largely crystalline HfO₂ with an oxide layer of 50% Sc and 50% Ta, at 10.9×10¹⁴ cations/cm²", "family": "thinner and thicker dipole layers between amorphous silica and largely crystalline hafnia", "design": {"dopant": "Ta", "codopant": "Sc", "share": 50, "cations": 12}, "added_cations_1e14_per_cm2": {"Sc": 5.44, "Ta": 5.44}, "method": "Learned potentials made this structure. NEP89 quenched the two films, and PET-MAD relaxed them, and then, with every mass set to 25 u, melted the middle of the stack at 5000 K, held it at 3200 K for 4.5 ps, cooled it to 1400 K in 9 ps and then to 100 K, and relaxed it. r²SCAN at 500 eV (PAW, Γ point, dipole correction) then relaxed it for up to 12 steps, towards 0.12 eV/Å. Atoms tagged 0 stayed where the potentials put them, and those tagged 2 moved as one body. The undoped stacks' and crystalline oxides' values were calculated beforehand in the DFT code, with the same PAW files. A threshold shift is the vacuum step of a blank, which is the same stack with a layer of HfO₂, less this stack's. The blank's layer has as many cations as this one. What HSE06 adds to the blank is taken from a blank with eight. No cell was tested for whether bonds still join the silica to the hafnia.", "check_against_measurements": "At this dose the method failed its check. With La, Al and Y, mean shifts from the blank were 0.37 V off, where predicting no shift gives 0.29, though the three came out in the measured order. From the stack with no layer, which wasn't the check's zero, they were 0.20 V off. The measured values were interpolated or scaled from other doses, and the other elements and quantities are unchecked at this one. Measured with Sc alone, in other stacks: −0.05 V for a whole film of its oxide, with fixed charge taken out (Adachi et al., ECS Transactions 11(4), 157, 2007). Measured with Ta alone, in other stacks: about +0.1 V from a cap of unknown dose (Sato et al., VLSI Symposium 2008).", "limits": "There is no silicon channel, gate metal or fixed charge, and the layer was put at the interface by hand. The potentials have no explicit long-range electrostatics. PET-MAD's energies favour large dipoles more than r²SCAN's do, so it probably exaggerates differences between layers. The slab's free faces can set its gap. The melt's height is fixed by an assumed volume for each oxide, which the added thickness mostly repeats.", "note": "This is one small glass. Its step scatters from glass to glass by 0.6 to 1.2 V, depending on the layer, so only the mean of many is a prediction. A state's shares are as the DFT code divides it among the atoms, and another division would give other shares.", "zero_of_the_shifts": "The blank only adds HfO₂ to HfO₂, which should shift nothing, yet its vacuum step lies 0.41 ± 0.05 V from that of the stack with no layer, for an unknown cause. So the zero of these shifts is unsure by about that much, and those from the blank were mostly more negative than the measured ones. This layer's mean shift is negative from the blank and positive from the stack with no layer, so the calculation doesn't show which way it moves a threshold.", "threshold_shift_of_all_cells_V": {"mean": -0.111, "standard_error": 0.075, "cells": 128, "mean_from_the_stack_with_no_layer": 0.299}, "r2SCAN": {"vacuum_step_hafnia_less_silica_eV": -1.45, "slab_gap_eV": 3.223, "highest_filled_state_shares": {"O": 0.95, "Si": 0.03, "Hf": 0.0, "Sc": 0.02, "Ta": 0.0}, "lowest_empty_state_shares": {"O": 0.33, "Si": 0.0, "Hf": 0.04, "Sc": 0.3, "Ta": 0.33}, "threshold_shift_V": 0.111, "largest_force_left_eV_per_angstrom": 0.058, "dopants": {"Sc": {"effective_coordination_number": 5.13, "oxygen_bond_angstrom": 2.093, "share_of_its_oxygens_on_Si": 0.33, "share_of_its_oxygens_on_Hf": 0.44}, "Ta": {"effective_coordination_number": 4.4, "oxygen_bond_angstrom": 1.9, "share_of_its_oxygens_on_Si": 0.12, "share_of_its_oxygens_on_Hf": 0.65}}, "Si_O_Si_bridges": 43, "oxygens_on_one_Si": 10, "O_O_bonds": 0}, "structure_from_the_learned_potentials": {"cell_angstrom": [10.5, 10.5, 31.0], "elements": "O O O O O O O O O O Si O O Si O Si O Si Si Si O O Si O Si Si O O O O O O O O O Si Si Si Si O O O O Si Si Si Si O O O O O O Si O Si Si Si O Si Si O O O Si O O O O O O O Hf O O Hf O O O Hf Hf O Hf O Hf Hf Hf Hf O Hf O O Hf O O O Hf Hf Hf O O O O O O O O O O O O Hf Hf O Hf Hf O O O Hf O O Hf O O O O O Hf O O O O O O Hf O O Hf O O O O Hf Sc Ta O O O O O Sc O O O O O Sc O Ta O Ta O O O O Ta O O O Ta O O Sc O O Sc O Ta Sc", "tags": "000000101001100110010111001110000001011111110011010100101011101010111111111211222211112211212122112222211112221211221211111121212122122122112222111111111111111111111111111111111111", "positions_angstrom": [[5.554, 1.892, 6.442], [6.562, 4.452, 5.934], [10.26, 9.547, 7.88], [0.335, 1.472, 8.998], [4.855, 10.169, 7.807], [3.696, 0.195, 5.466], [0.868, 5.542, 10.622], [0.95, 10.071, 5.553], [8.435, 8.705, 11.781], [6.982, 8.707, 7.908], [5.445, 3.518, 6.736], [4.639, 7.482, 14.927], [5.678, 8.426, 12.644], [2.313, 3.588, 6.37], [0.058, 5.784, 8.145], [3.417, 7.289, 9.771], [2.371, 5.202, 12.887], [0.138, 5.9, 6.531], [1.889, 1.726, 8.602], [5.737, 7.318, 13.784], [4.656, 7.613, 8.712], [1.918, 7.421, 9.11], [0.57, 7.936, 13.517], [8.138, 3.921, 9.846], [2.177, 0.62, 5.926], [10.296, 10.442, 9.208], [6.932, 1.823, 10.804], [2.018, 1.038, 12.147], [2.486, 8.576, 17.013], [8.821, 9.131, 5.849], [3.919, 3.954, 6.278], [5.776, 3.847, 8.326], [0.394, 7.495, 6.181], [2.238, 0.575, 7.534], [6.264, 9.827, 5.666], [4.892, 9.224, 11.489], [7.304, 8.705, 6.294], [2.929, 2.135, 11.239], [0.548, 6.568, 9.446], [9.282, 2.782, 12.058], [8.928, 0.061, 10.088], [6.14, 5.495, 10.334], [3.585, 8.414, 10.944], [2.238, 5.034, 11.308], [7.601, 5.665, 6.376], [6.919, 4.729, 9.13], [8.627, 10.3, 11.701], [5.632, 5.906, 12.998], [7.612, 5.646, 7.999], [3.427, 5.821, 10.474], [9.173, 5.46, 5.93], [10.144, 0.206, 12.388], [2.057, 3.175, 7.917], [10.387, 9.056, 6.337], [0.918, 9.82, 10.285], [5.102, 0.3, 6.322], [6.649, 5.369, 11.875], [5.566, 8.991, 8.672], [10.39, 7.031, 12.408], [1.114, 10.218, 11.824], [7.948, 2.997, 11.178], [7.103, 7.134, 5.839], [6.942, 3.824, 12.267], [1.957, 2.213, 5.504], [9.113, 7.297, 11.45], [1.336, 4.87, 6.02], [5.876, 9.392, 10.197], [8.054, 6.169, 11.858], [2.117, 3.467, 10.909], [9.72, 7.377, 9.949], [3.004, 1.458, 9.775], [7.679, 0.464, 12.8], [4.765, 1.861, 19.645], [9.944, 7.764, 20.01], [8.275, 4.933, 21.66], [1.278, 7.31, 24.002], [7.842, 9.381, 16.609], [8.409, 10.194, 21.34], [8.278, 5.944, 25.478], [10.028, 4.644, 25.106], [4.78, 2.06, 24.005], [4.78, 5.941, 25.474], [9.949, 3.716, 21.536], [6.814, 8.177, 19.696], [1.332, 1.555, 19.797], [1.034, 7.143, 16.587], [6.526, 9.893, 25.104], [6.531, 4.648, 25.105], [1.025, 3.179, 18.381], [6.641, 9.098, 21.494], [6.526, 8.421, 23.712], [1.254, 2.433, 21.845], [1.277, 2.059, 24.006], [1.193, 7.707, 21.899], [1.277, 8.75, 25.527], [8.276, 0.691, 25.481], [6.639, 4.29, 17.97], [10.17, 9.058, 21.537], [10.026, 9.895, 25.105], [3.029, 3.17, 23.72], [10.028, 3.171, 23.718], [8.275, 8.75, 25.524], [4.781, 3.501, 25.531], [6.512, 5.448, 19.791], [5.035, 8.992, 17.093], [4.823, 4.913, 21.71], [4.947, 2.374, 21.734], [4.774, 0.691, 25.477], [10.028, 8.42, 23.715], [3.028, 8.422, 23.715], [0.559, 4.883, 16.119], [8.277, 7.309, 23.999], [2.952, 4.011, 21.66], [8.168, 7.729, 21.92], [4.777, 7.309, 24.0], [3.029, 4.644, 25.107], [3.019, 2.794, 20.074], [1.279, 5.94, 25.475], [2.899, 5.992, 16.366], [6.545, 3.926, 21.614], [9.328, 6.672, 16.539], [1.03, 6.185, 18.337], [1.052, 6.388, 20.393], [1.107, 4.882, 21.758], [8.279, 3.502, 25.531], [6.125, 0.205, 20.136], [10.025, 5.892, 23.519], [0.703, 0.638, 17.993], [8.278, 2.058, 24.006], [5.002, 7.866, 21.779], [1.277, 3.498, 25.534], [3.02, 0.643, 23.52], [5.248, 1.452, 14.561], [3.028, 5.894, 23.52], [10.024, 0.642, 23.521], [4.814, 6.522, 20.338], [4.778, 8.749, 25.528], [6.525, 0.643, 23.52], [8.103, 1.321, 20.238], [6.729, 2.844, 19.777], [1.275, 0.69, 25.479], [6.53, 5.893, 23.517], [6.531, 3.172, 23.717], [3.026, 9.896, 25.105], [8.311, 6.53, 20.314], [9.728, 0.146, 17.047], [0.753, 10.379, 20.687], [4.121, 7.279, 18.686], [1.327, 2.755, 14.133], [9.951, 5.111, 19.877], [6.59, 3.269, 16.19], [2.105, 4.67, 14.749], [4.54, 0.145, 12.088], [1.555, 9.056, 12.86], [3.193, 0.464, 19.071], [4.836, 3.29, 18.124], [1.316, 7.048, 14.606], [10.074, 1.952, 13.634], [2.961, 5.704, 20.373], [8.609, 8.036, 15.561], [9.85, 2.294, 20.063], [4.386, 7.016, 16.811], [4.033, 2.559, 12.335], [9.671, 1.159, 15.52], [8.17, 2.441, 21.96], [8.328, 0.514, 18.387], [3.481, 10.133, 17.36], [7.191, 7.374, 14.547], [8.62, 4.087, 17.833], [9.771, 8.66, 14.224], [5.025, 2.332, 16.193], [10.386, 8.921, 16.655], [5.282, 0.867, 17.626], [6.595, 9.72, 18.223], [3.635, 3.357, 15.363], [5.873, 5.918, 17.048], [5.941, 1.502, 12.498], [3.117, 0.755, 15.965], [10.461, 4.526, 17.875], [3.101, 1.771, 14.05]]}, "structure_after_r2SCAN": {"cell_angstrom": [10.5, 10.5, 31.0], "elements": "O O O O O O O O O O Si O O Si O Si O Si Si Si O O Si O Si Si O O O O O O O O O Si Si Si Si O O O O Si Si Si Si O O O O O O Si O Si Si Si O Si Si O O O Si O O O O O O O Hf O O Hf O O O Hf Hf O Hf O Hf Hf Hf Hf O Hf O O Hf O O O Hf Hf Hf O O O O O O O O O O O O Hf Hf O Hf Hf O O O Hf O O Hf O O O O O Hf O O O O O O Hf O O Hf O O O O Hf Sc Ta O O O O O Sc O O O O O Sc O Ta O Ta O O O O Ta O O O Ta O O Sc O O Sc O Ta Sc", "tags": "000000101001100110010111001110000001011111110011010100101011101010111111111211222211112211212122112222211112221211221211111121212122122122112222111111111111111111111111111111111111", "positions_angstrom": [[5.554, 1.892, 6.442], [6.562, 4.452, 5.934], [10.26, 9.547, 7.88], [0.335, 1.472, 8.998], [4.855, 10.169, 7.807], [3.696, 0.195, 5.466], [0.879, 5.567, 10.625], [0.95, 10.071, 5.553], [8.486, 8.709, 11.816], [6.982, 8.707, 7.908], [5.445, 3.518, 6.736], [4.714, 7.61, 14.909], [5.748, 8.382, 12.574], [2.313, 3.588, 6.37], [0.058, 5.784, 8.145], [3.423, 7.299, 9.765], [2.419, 5.301, 12.871], [0.138, 5.9, 6.531], [1.889, 1.726, 8.602], [5.835, 7.37, 13.795], [4.656, 7.613, 8.712], [1.926, 7.434, 9.102], [0.632, 7.998, 13.504], [8.141, 3.901, 9.809], [2.177, 0.62, 5.926], [10.296, 10.442, 9.208], [6.947, 1.813, 10.802], [2.011, 1.116, 12.172], [2.547, 8.864, 16.947], [8.821, 9.131, 5.849], [3.919, 3.954, 6.278], [5.776, 3.847, 8.326], [0.394, 7.495, 6.181], [2.238, 0.575, 7.534], [6.264, 9.827, 5.666], [4.908, 9.22, 11.487], [7.304, 8.705, 6.294], [2.936, 2.172, 11.229], [0.562, 6.578, 9.434], [9.335, 2.777, 11.978], [8.942, 0.053, 10.106], [6.179, 5.492, 10.371], [3.596, 8.412, 10.95], [2.259, 5.074, 11.302], [7.601, 5.665, 6.376], [6.919, 4.729, 9.13], [8.652, 10.306, 11.721], [5.781, 5.903, 13.101], [7.612, 5.646, 7.999], [3.446, 5.823, 10.445], [9.173, 5.46, 5.93], [10.165, 0.235, 12.399], [2.057, 3.175, 7.917], [10.387, 9.056, 6.337], [0.94, 9.854, 10.291], [5.102, 0.3, 6.322], [6.726, 5.373, 11.905], [5.566, 8.991, 8.672], [10.447, 7.064, 12.426], [1.137, 10.275, 11.824], [7.972, 2.988, 11.144], [7.103, 7.134, 5.839], [7.014, 3.82, 12.264], [1.957, 2.213, 5.504], [9.168, 7.31, 11.462], [1.336, 4.87, 6.02], [5.872, 9.421, 10.188], [8.14, 6.154, 11.861], [2.115, 3.502, 10.94], [9.756, 7.409, 9.956], [2.999, 1.473, 9.782], [7.686, 0.451, 12.814], [4.734, 2.17, 19.643], [9.901, 8.131, 20.011], [8.234, 5.3, 21.686], [1.236, 7.738, 24.005], [7.894, 9.603, 16.641], [8.377, 10.56, 21.348], [8.236, 6.372, 25.481], [9.986, 5.073, 25.11], [4.738, 2.488, 24.008], [4.738, 6.369, 25.477], [9.91, 4.083, 21.529], [6.818, 8.513, 19.707], [1.297, 1.901, 19.786], [1.112, 7.434, 16.586], [6.484, 10.321, 25.107], [6.489, 5.076, 25.108], [0.991, 3.567, 18.448], [6.609, 9.464, 21.492], [6.484, 8.849, 23.715], [1.218, 2.823, 21.844], [1.235, 2.487, 24.009], [1.159, 8.087, 21.897], [1.235, 9.178, 25.53], [8.234, 1.12, 25.485], [6.615, 4.575, 18.001], [10.126, 9.417, 21.533], [9.984, 10.323, 25.108], [2.987, 3.598, 23.724], [9.986, 3.599, 23.722], [8.233, 9.178, 25.527], [4.739, 3.929, 25.534], [6.458, 5.767, 19.827], [5.078, 9.293, 17.034], [4.771, 5.27, 21.749], [4.932, 2.732, 21.726], [4.732, 1.119, 25.48], [9.986, 8.848, 23.718], [2.986, 8.85, 23.718], [0.595, 5.124, 16.148], [8.235, 7.737, 24.003], [2.902, 4.368, 21.644], [8.138, 8.103, 21.93], [4.735, 7.737, 24.003], [2.987, 5.073, 25.11], [2.999, 3.11, 20.08], [1.237, 6.368, 25.478], [2.942, 6.26, 16.446], [6.498, 4.282, 21.597], [9.384, 6.906, 16.613], [1.014, 6.544, 18.348], [1.02, 6.758, 20.405], [1.064, 5.263, 21.769], [8.237, 3.93, 25.535], [6.095, 0.532, 20.141], [9.983, 6.32, 23.522], [0.62, 1.009, 17.996], [8.236, 2.486, 24.01], [4.966, 8.238, 21.774], [1.235, 3.926, 25.538], [2.978, 1.071, 23.524], [5.305, 1.687, 14.573], [2.986, 6.322, 23.524], [9.982, 1.07, 23.525], [4.774, 6.87, 20.361], [4.736, 9.177, 25.531], [6.483, 1.071, 23.524], [8.082, 1.669, 20.227], [6.69, 3.168, 19.761], [1.233, 1.118, 25.482], [6.488, 6.321, 23.52], [6.489, 3.6, 23.721], [2.984, 10.324, 25.108], [8.269, 6.882, 20.33], [9.698, 0.411, 17.024], [0.715, 10.739, 20.692], [4.144, 7.66, 18.703], [1.368, 2.951, 14.135], [9.909, 5.487, 19.89], [6.606, 3.579, 16.206], [2.125, 4.909, 14.766], [4.562, 0.119, 12.145], [1.608, 9.112, 12.838], [3.174, 0.768, 19.046], [4.809, 3.564, 18.093], [1.401, 7.147, 14.611], [10.178, 2.062, 13.568], [2.924, 6.053, 20.361], [8.665, 8.234, 15.596], [9.817, 2.635, 20.087], [4.419, 7.324, 16.82], [4.084, 2.587, 12.278], [9.648, 1.351, 15.455], [8.12, 2.808, 21.951], [8.303, 0.83, 18.378], [3.526, 10.429, 17.351], [7.269, 7.524, 14.584], [8.591, 4.396, 17.873], [9.865, 8.733, 14.243], [5.064, 2.611, 16.176], [10.43, 9.202, 16.652], [5.295, 1.148, 17.622], [6.622, 10.008, 18.22], [3.684, 3.624, 15.322], [5.904, 6.237, 17.113], [5.961, 1.499, 12.495], [3.146, 1.055, 15.972], [10.423, 4.889, 17.886], [3.142, 2.02, 14.057]]}, "run_times": ["melt and quench of 2 cells with the learned potential PET-MAD, 64 runs (180 atoms): 2,666 to 7,675 s each on 4 vCPUs (AMD EPYC, Intel Xeon).", "r²SCAN relaxation, 128 runs (180 atoms): 144 to 955 s each on 16 vCPUs (AMD EPYC, Intel Xeon).", "HSE06 single point, 4 runs (180 atoms): 532 to 933 s each on 16 vCPUs (AMD EPYC)."]}